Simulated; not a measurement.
{"formula": "Ca2Cu4ZnSi3", "space_group": "P-4m2", "property": "orbital make-up of the electronic states", "method": {"name": "r²SCAN, with Löwdin's projections of the states", "program": "our DFT code", "known_error": "In our tests on 61 crystals, our DFT code and VASP agreed within 0.05 eV on a centre and 1 point on a share nine times in ten, but another choice of orbitals often changes a share by 10 to 60% of itself, and typically moves a centre by 0.1 eV, or by 0.3 for an early metal's d and 0.7 for a metal's p."}, "notes": ["Our DFT code projects the states on free atoms' orbitals, made orthogonal by Löwdin's method, and our own script averages over energy, so counts and shares are approximate.", "A shell's centre is the mean energy of the middle 80% of its filled states, over all its element's atoms, and its marks are the means around their 10% and 90% points. Its count includes its share of the bonds, so a formally empty shell has one too.", "In our tests against measurement (in arXiv:1505.05245 and arXiv:2007.11150), r²SCAN put the d states of Zn and Cd 1.6 to 3.2 eV too high.", "Energies are from the Fermi level, and states are counted down to −12 eV, or −17 for Zn 3d and Si 3p. A shell may have gaps between its marks, so its centre is a mean and needn't be a level. Weight in a distant band can pull a mark far out, and the centre too.", "Densities of states are of both spins, and are converged to about 5%, except beside narrow peaks and in dips. Those at the Fermi level are averaged over about 0.1 eV, so beside a steep edge they take in its tail.", "The rest of the states lies in shells that aren't named, such as most elements' outer s, or in no orbital, as between the atoms. Most metals' empty p shells aren't projected on, so their neighbours' counts and shares take in part of that weight.", "The empty d shell of Ca is projected on for the shares, and not for the counts.", "The d shell of Ca is wide enough to take in part of the neighbours' states, so its weight at the Fermi level can be too high."], "values": {"filled_shells": {"Cu 3d": {"electrons_per_atom": 9.7, "centre_eV": -3.63, "lower_mark_eV": -4.6, "upper_mark_eV": -2.6}, "Zn 3d": {"electrons_per_atom": 10.0, "centre_eV": -7.59, "lower_mark_eV": -7.7, "upper_mark_eV": -7.2}, "Si 3p": {"electrons_per_atom": 3.7, "centre_eV": -2.95, "lower_mark_eV": -5.7, "upper_mark_eV": -0.6}}, "states_at_the_fermi_level_per_eV_per_atom": 0.39, "mean_states_per_eV_per_atom_in_ranges_from_the_fermi_level": {"−1.5 to 0 eV": 0.44, "−0.3 to 0 eV": 0.39, "0 to 0.3 eV": 0.37, "0 to 1.5 eV": 0.3}, "shares_at_the_fermi_level_percent": {"Si 3p": 37, "Ca 3d": 24, "Cu 3d": 12, "the rest": 27}, "states_at_the_fermi_level_per_eV_per_atom_of_its_element": {"Ca 3d": 0.46, "Cu 3d": 0.12, "Zn 3d": 0.009, "Si 3p": 0.48}}, "structure": {"cell": {"a": 4.058, "c": 9.858}, "sites": [["Ca", "2g", 0, 0.5, 0.2449], ["Cu", "1a", 0, 0, 0], ["Cu", "1b", 0.5, 0.5, 0], ["Cu", "2g", 0, 0.5, 0.634], ["Zn", "1c", 0.5, 0.5, 0.5], ["Si", "1d", 0, 0, 0.5], ["Si", "2g", 0, 0.5, 0.8711]], "relaxed_in": "r²SCAN", "starting_structure": "a calculated one from the Alexandria database"}, "ground_state": {"method": "r²SCAN", "program": "our DFT code", "energy_above_hull_meV_per_atom": 26, "magnetic_order": "none"}, "notes_on_the_results": {"notes": ["Within 1.5 eV of the Fermi level the density of states, per eV and atom and averaged over about 0.1 eV, is highest (0.48) at −0.85 eV. Within 1.5 eV of the Fermi level it is lowest (0.21) at the upper end of that range."]}, "run_times": {"this_property": ["Our DFT code, r²SCAN single point with density of states, 2 runs (10 atoms, 324 k-points, 1,792-point k-mesh for the density of states): 25 to 32 s each on 16 vCPUs (AMD EPYC).", "Of these, the runs added for the analysis of the shells (methods run: r²SCAN) used 8.5 vCPU-minutes.", "Of these, the runs added for the analysis of the Fermi level (methods run: r²SCAN) used 6.7 vCPU-minutes.", "A calculation may also rest on runs that weren't added for it."]}}